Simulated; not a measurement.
{"formula": "Co8NiSi4B2", "space_group": "I-42m", "property": "Bader charges", "method": {"name": "r²SCAN, with Bader's analysis of the density", "program": "our DFT code", "known_error": "In our tests on over 100 crystals, our DFT code's and VASP's mean charges of an element differed by 0.01 e in the median, and by about 0.3 e at most, in perchlorates, where our DFT code's match a calculation with all the electrons."}, "notes": ["A Bader charge is not an oxidation state: in a salt it's usually smaller, and in an alloy it also counts how the atoms share the space.", "Our own script averages the atoms' charges, and gives any maximum of the density on a bond between two like atoms of a non-metal or metalloid to those atoms.", "Electrons between the atoms, as in an electride, count as an atom's unless the density has a maximum there.", "The remaining notes are on the crystal's structure and ground state.", "r²SCAN puts the magnetic metals Cr, Fe and Co too low in energy beside many of their compounds, so one that has been made can seem unstable, most of all where that element is among its competing phases.", "r²SCAN can give a metal moments that are too large, or that the real one lacks, and can choose the wrong order."], "structure": {"cell": {"a": 8.487, "c": 4.173}, "sites": [["Co", "16j", 0.0767, 0.294, 0.2438], ["Ni", "2a", 0, 0, 0], ["Si", "8i", 0.1575, 0.1575, 0.705], ["B", "4c", 0, 0.5, 0]], "relaxed_in": "r²SCAN", "starting_structure": "a calculated one, made by putting other elements into a structure from the Materials Project or the Crystallography Open Database and relaxing it with the learned potential PET-OMat"}, "values": {"mean_charges_e": {"Co": -0.11, "Ni": -0.46, "Si": 0.49, "B": -0.29}, "mean_basin_volumes_Å3": {"Co": 10.1, "Ni": 12.6, "Si": 10.8, "B": 6.9}}, "ground_state": {"method": "r²SCAN", "program": "our DFT code", "energy_above_hull_meV_per_atom": 2, "magnetic_order": "ferromagnetic"}, "run_times": {"this_property": ["Our DFT code, r²SCAN single point with Bader charges (15 atoms, 648 k-points, spin-polarised): 75 s on 16 vCPUs (AMD EPYC)."]}}